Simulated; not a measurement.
{"formula": "InAsSe3", "space_group": "Cmc2_1", "property": "point defect", "of": {"defect": "interstitial H"}, "method": {"name": "DD-RSH-CAM supercell at one k-point, with the atoms held where r²SCAN+rVV10 left them after a search in PBEsol, and corrected for its size", "program": "VASP 6.6.1, with our DFT code for the band gap and the permittivities, and pydefect 0.10.1 for the correction", "known_error": "Hydrogen's levels were 0.13 eV from measured ones on average in eight semiconductors."}, "notes": ["Charges from +1 to −1 were calculated, in a supercell of 50 atoms whose images lie 10.1 Å apart. There, at one mean-value k-point, away from Γ, VASP relaxed eleven defect structures with PBEsol, and then, with r²SCAN+rVV10, the best at each charge that the defect held. A relaxation stops, often at its first step in the second functional, once it is predicted to gain under 4 meV more in the first or 8 meV in the second, and that gain is counted. One that runs out of steps may have up to 50 meV left. The size correction (after Kumagai and Oba) uses a static permittivity of 11 to 65 by axis.", "Only its likeliest places were calculated, so a lower one may have been missed. Only the nearest neighbours are listed, so longer bonds may be left out."], "caution": "The crystal's structure or ground state is in some doubt; see the notes after the results.", "values": {"host_band_gap_eV": 1.25, "stable_charges": [1, -1], "transition_levels": [{"charges": "+1/-1", "above_valence_band_eV": 0.85, "below_conduction_band_eV": 0.4}]}, "structure": {"cell": {"a": 3.855, "b": 19.414, "c": 6.598}, "sites": [["In", "4a", 0, 0.162, 0], ["As", "4a", 0, 0.3522, 0.0001], ["Se", "4a", 0, 0.0791, 0.3424], ["Se", "4a", 0, 0.2502, 0.6535], ["Se", "4a", 0, 0.4164, 0.3236]], "relaxed_in": "r²SCAN+rVV10", "starting_structure": "a calculated one from the Alexandria database"}, "ground_state": {"method": "r²SCAN+rVV10", "program": "our DFT code", "energy_above_hull_meV_per_atom": 4, "magnetic_order": "none"}, "notes_on_the_results": {"notes": ["VASP then ran DD-RSH-CAM on three of the defect's structures and on the perfect cell, with the atoms held. Those are the states that were stable in r²SCAN or might become so, and the hybrid hasn't tested any other charge. The valence-band top is the perfect cell's highest level, moved by r²SCAN's step from its k-point to the true top, and the gap of 1.2 eV is DD-RSH-CAM's by our DFT code. DD-RSH-CAM's share of exact exchange falls from 100% at short range to 8% at long range, which is the inverse of the crystal's electronic permittivity, and is half way between at 0.4 Å.", "As the Fermi level rises through the gap, the defect's charge goes from +1 to −1. (+1/−1) lies 0.85 eV above the valence-band top and 0.40 eV below the conduction-band bottom. It takes more than one electron at once (negative U), and there the charge 0 lies 0.40 eV higher by a hydrogen-like estimate.", "Counting from the valence-band top, the study from r²SCAN+rVV10's energies, in HSE06's gap of 1.2 eV, has (+1/−1) at 0.73 eV. That puts (+1/−1) 0.49 eV below HSE06's conduction-band bottom.", "At a charge of +1, it has 1 Se at 1.49 Å. At a charge of −1, it has 1 As at 1.53 Å, and one As atom has moved 1.4 Å away from it.", "The remaining notes are on the crystal's structure and ground state.", "The crystal's relaxation moved far from the starting structure.", "At its size, the gap in r²SCAN+rVV10 is typically 20 to 40% too narrow, by our tests, and can be under half the real one."]}, "run_times": {"this_property": ["Our DFT code, r²SCAN DFPT permittivity and Born charges with their ground state (10 atoms, 135 k-points, 288-point k-mesh for the density and further k-points of its own for the field's response): 4.1 min on 4 vCPUs (AMD EPYC 9R45).", "Our DFT code, RPA@r²SCAN dielectric matrix at one q-point with its ground state (10 atoms, 4 k-points, 1,030 empty bands, 150 eV screening cutoff): 27 s on 16 vCPUs (AMD EPYC).", "Our DFT code, DD-RSH-CAM single point (10 atoms, 80 k-points): 3.0 min on 16 vCPUs (Intel Xeon).", "Our DFT code, DD-RSH-CAM's screened stand-in single point with band energies (10 atoms, 80 k-points, bands at 6 k-points): 2.4 min on 16 vCPUs (AMD EPYC).", "Our DFT code, r²SCAN single point, 2 runs (10 atoms): 11 s (36 k-points) and 25 s (144 k-points) on 4 vCPUs (AMD EPYC).", "Our DFT code, r²SCAN single point with band energies, 3 runs (10 atoms, 36 k-points): from 12 s (bands at 35 k-points) to 18 s (bands at 66 k-points) on 4 vCPUs (AMD EPYC), summing to 42 s.", "Our DFT code, HSE06 single point with band energies (10 atoms, 80 k-points, bands at 6 k-points): 5.1 min on 16 vCPUs (Intel Xeon).", "Our DFT code, r²SCAN single point with band energies (10 atoms, 135 k-points, bands at 4 k-points): 14 s on 4 vCPUs (Intel Xeon).", "Our DFT code, r²SCAN DFPT Γ-point phonons, permittivity and Born charges with their ground state (10 atoms, 135 k-points, 600-point k-mesh for the density and further k-points of its own for the field's response): 2.2 min on 16 vCPUs (Intel Xeon).", "pydefect, finite-size charge corrections, 13 runs: 2 to 3 s each on 4 vCPUs, summing to 34 s.", "Its runs, timed or not, include those on the perfect crystal, and the semilocal search for the defect's structures."]}}